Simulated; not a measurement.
{"formula": "CoSn2O5", "space_group": "Cmcm", "property": "relaxed structure and formation energy", "method": {"name": "r²SCAN+U (U = 2.3 eV on Co)", "program": "dft", "known_error": "On oxides and halides with a U in our tests, it missed measured formation enthalpies by 0.03 eV per atom and volumes by 1% on average. Its competing phases and elements may have used one too. Put on one zero, their energies agreed within 0.13 meV per atom in nine of ten, but about one magnetic run in fifty ended in another state."}, "notes": ["A learned potential took the relaxation's first steps, and DFT finished it. No distortion of lower symmetry was looked for, except any that an order of spins or orbitals brings, so the crystal may be unstable against one.", "The values with spin–orbit coupling rest on a further run, with no atom moved and the spins started along c. All the others leave it out.", "The hull is built from a list of measured and predicted phases of these elements, in the same method. Most of those were relaxed by a learned potential and then loosely by DFT, which in a few left the potential's cell as it was.", "The energies of the metals with a U, and of O₂, F₂ and Cl₂, each have a shift that is fitted to measured formation enthalpies.", "A label such as O1 counts that element's sites, in the structure's order.", "The formation energy is relative to Co's fitted energy, grey Sn and O₂'s fitted energy.", "Our list of phases has no other structure of this formula, so none was compared.", "Its gap is called direct or indirect in the zone of the magnetic cell, which is twice as large as the crystal's primitive cell and folds its bands.", "In our tests on oxides, the gap in r²SCAN with a U missed measured ones by 0.5 eV on average, and was about as often too wide as too narrow.", "r²SCAN+U can choose the wrong magnetic order, or give one to a crystal that really has none."], "caution": "Some of these results are doubtful; see the notes after them.", "structure": {"cell": {"a": 3.937, "b": 10.351, "c": 10.255}, "sites": [["Co", "4c", 0, 0.1862, 0.25], ["Sn", "8f", 0, 0.1363, 0.5668], ["O", "4c", 0, 0.777, 0.25], ["O", "8f", 0, 0.0515, 0.1137], ["O", "8f", 0, 0.3059, 0.0628]], "relaxed_in": "r²SCAN+U (U = 2.3 eV on Co)", "before_relaxation": {"source": "a calculated one from the Open Quantum Materials Database", "space_group": "Cmcm", "cell": {"a": 3.942, "b": 10.369, "c": 10.23}, "sites": [["Co", "4c", 0, 0.1874, 0.25], ["Sn", "8f", 0, 0.1357, 0.5674], ["O", "4c", 0, 0.7735, 0.25], ["O", "8f", 0, 0.0521, 0.1154], ["O", "8f", 0, 0.3057, 0.0648]]}}, "values": {"formation_energy_eV_per_atom": -1.735, "energy_above_hull_meV_per_atom": 49, "band_gap_eV": 1.53, "gap_is_direct": false, "least_direct_gap_eV": 1.64, "density_g_per_cm3": 5.98, "volume_Å3_per_atom": 13.06, "magnetic_order": "antiferromagnetic", "kind_of_order_is_decided_in_this_method": true, "net_moment_μB_per_formula_unit": 0.0, "formation_energy_with_spin_orbit_eV_per_atom": -1.729, "band_gap_with_spin_orbit_eV": 1.53, "dimensions_of_bonding": 3, "is_polar": false, "nearest_neighbours_Å": {"Co–O": 1.97, "Sn–O": 2.0}, "neighbours": {"Co": "6 O (2 at 1.97, 2 at 2.18 and 2 at 2.29 Å)", "Sn": "6 O at 2.00 to 2.20 Å", "O1": "2 Sn at 2.08 Å and 2 Co at 2.18 Å", "O2": "1 Co at 1.97 Å and 2 Sn at 2.00 and 2.05 Å", "O3": "3 Sn (2 at 2.06 and 1 at 2.20 Å) and 1 Co at 2.29 Å"}, "shortest_distances_of_other_pairs_Å": {"Sn–Sn": 3.14, "Co–Sn": 3.28, "Co–Co": 3.94}, "lowest_mixture_of_other_formulas": [{"formula": "SnO2", "space_group": "P4_2/mnm", "share_of_atoms": 0.75, "formation_energy_eV_per_atom": -1.968, "structure_is_from": "the Materials Project"}, {"formula": "CoO", "space_group": "P6_3mc", "share_of_atoms": 0.25, "formation_energy_eV_per_atom": -1.233, "structure_is_from": "the Materials Project"}], "energy_above_that_mixture_meV_per_atom": 49}, "notes_on_the_results": {"notes": ["Through its 6 O, Co shares edges with 6 Sn, and corners with 2 Co (Co–O–Co 129°) and 2 Sn. Through its 6 O, Sn shares edges with 3 Co and 3 Sn, and corners with 1 Co and 3 Sn (Sn–O–Sn 129 to 146°).", "The CoO in the mixture lies 4 meV per atom below its usual form, which is in space group Fm-3m (COD 1533087).", "The relaxed crystal is itself among the listed phases, one from OQMD.", "Occupations of the d shells' natural orbitals, out of 1 for each spin, with U = 2.3 eV on Co: Co, majority 1.00 × 3, 0.99 × 2 and minority 0.99 × 2, 0.13, 0.08, 0.06.", "The electrons with a U may settle in several states, and this is the lowest that a search found in this cell."]}, "run_times": {"relaxation_and_ground_state": ["The learned potential PET-OMat, first guess at the structure, which DFT may not use (16 atoms): 13 s on 4 vCPUs (AMD EPYC).", "r²SCAN+U single point, 12 runs: from 8 s (16 atoms, 48 k-points, light settings) to 20 s (32 atoms, 24 k-points, spin-polarised, light settings) on 4 vCPUs (AMD EPYC), summing to 3.1 min.", "r²SCAN+U single point, 8 runs (spin-polarised): from 8 s (32 atoms, 24 k-points, light settings) to 35 s (32 atoms, 96 k-points) on 16 vCPUs (AMD EPYC), summing to 2.2 min.", "r²SCAN+U search for the lowest filling of the orbitals, 2 runs (spin-polarised, light settings): 16 s (32 atoms, 6 k-points) and 44 s (16 atoms, 12 k-points) on 4 vCPUs (AMD EPYC).", "r²SCAN+U relaxation (16 atoms, 48 k-points, spin-polarised, 5 steps): 13 s on 16 vCPUs (AMD EPYC).", "r²SCAN+U single point with band energies, 4 runs (32 atoms, spin-polarised): from 20 s (20 k-points, bands at 15 k-points) to 56 s (96 k-points, bands at 76 k-points) on 16 vCPUs (AMD EPYC), summing to 2.7 min.", "r²SCAN+U+SOC single point with band energies (32 atoms, 20 k-points, bands at 15 k-points): 4.8 min on 16 vCPUs (AMD EPYC).", "Together these used 2.9 vCPU-hours."]}}